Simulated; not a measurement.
{"formula": "Lu4Hf3O12", "space_group": "P-1", "property": "Seebeck coefficient against doping and temperature", "of": {"carriers": "holes"}, "method": {"name": "Boltzmann equation at a constant relaxation time, on r²SCAN's bands with spin–orbit coupling", "program": "The DFT code and BoltzTraP2 26.3.1", "known_error": "In our only tests with gaps over 1 eV in r²SCAN, on three oxides and TiCoSb, whose gaps reach 2.2 eV, it fell short of all 14 measured coefficients, typically by a third."}, "notes": ["r²SCAN puts lutetium's filled 4f level too high, which may make the holes too heavy. In our tests on 66 wide-gap oxides of Lu, their conductivity mass in r²SCAN was typically 1.5 times that on HSE06's bands, and in 20 it was over twice that.", "BoltzTraP2 interpolated the bands from 196 k-points that symmetry leaves distinct, and misses further points near the edges by about 1 meV.", "Each mass is that of one parabolic band with as many holes and the same conductivity or Seebeck coefficient.", "The values without an axis are for grains of all orientations side by side. In so low a symmetry the axes are the conductivity's principal ones, which are found anew at each doping and temperature.", "While one sign of carrier conducts, the coefficient depends on how the relaxation time changes with energy, and not on its length. The second set of values has scattering in proportion to the density of states, which in doped crystals missed measurements by more, nearly always falling short, and sometimes had the wrong sign.", "Doping only moves the Fermi level in the static crystal's bands, which is crude at 10²¹ per cm³. Phonon drag and polarons are left out, and whether the crystal can be so doped or so heated isn't calculated.", "The remaining notes are on the crystal's structure and ground state.", "The gap in r²SCAN is typically 20 to 30% too narrow, by our tests.", "With spin–orbit coupling a gap in r²SCAN is usually too narrow, so it needn't be nearer the real one than the gap without."], "caution": "Some of these results are doubtful; see the notes after them.", "values": {"net_doping_per_cm3": [1e+18, 1e+19, 1e+20, 1e+21], "seebeck_coefficient_microvolt_per_K": {"300 K": [769, 571, 373, 180], "600 K": [846, 647, 449, 253], "900 K": [886, 687, 489, 292]}, "seebeck_coefficient_with_scattering_by_density_of_states_microvolt_per_K": {"300 K": [690, 492, 296, 121], "600 K": [803, 605, 407, 216], "900 K": [859, 660, 462, 267]}, "seebeck_coefficient_by_axis_microvolt_per_K": {"best conducting": {"300 K": [763, 565, 367, 170], "600 K": [826, 628, 429, 232], "900 K": [869, 671, 472, 276]}, "second": {"300 K": [766, 568, 371, 180], "600 K": [853, 655, 457, 261], "900 K": [892, 693, 495, 297]}, "third": {"300 K": [807, 609, 412, 223], "600 K": [890, 691, 493, 296], "900 K": [914, 716, 518, 318]}}, "conductivity_over_relaxation_time_1e18_per_ohm_m_s": {"300 K": [0.0027, 0.027, 0.26, 2.3], "600 K": [0.0015, 0.015, 0.15, 1.4], "900 K": [0.0012, 0.011, 0.11, 1.1]}, "conductivity_over_relaxation_time_by_axis_1e18_per_ohm_m_s": {"best conducting": {"300 K": [0.0046, 0.045, 0.45, 3.9], "600 K": [0.0024, 0.024, 0.23, 2.1], "900 K": [0.0016, 0.016, 0.16, 1.5]}, "second": {"300 K": [0.0025, 0.024, 0.24, 2.1], "600 K": [0.0015, 0.015, 0.14, 1.4], "900 K": [0.0011, 0.011, 0.11, 1.1]}, "third": {"300 K": [0.00098, 0.0098, 0.097, 0.9], "600 K": [0.00081, 0.0081, 0.081, 0.8], "900 K": [0.00072, 0.0072, 0.072, 0.71]}}, "fermi_level_below_the_valence_band_top_eV": {"300 K": [-0.17, -0.12, -0.06, 0.01], "600 K": [-0.41, -0.29, -0.17, -0.05], "900 K": [-0.67, -0.49, -0.31, -0.13]}, "conductivity_mass_in_electron_masses": {"300 K": [11, 11, 11, 12], "600 K": [18, 18, 18, 20], "900 K": [24, 24, 25, 26]}, "seebeck_mass_in_electron_masses": {"300 K": [8.5, 8.5, 8.5, 8.0], "600 K": [7.7, 7.7, 7.6, 7.5], "900 K": [7.0, 7.0, 6.9, 6.8]}, "highest_power_factor_over_relaxation_time_1e10_W_per_m_K2_s": {"300 K": 7.4, "600 K": 9.2, "900 K": 9.4}, "doping_at_that_power_factor_per_cm3": {"300 K": 9e+20, "600 K": 1e+21, "900 K": 1e+21}, "seebeck_coefficient_at_that_power_factor_microvolt_per_K": {"300 K": 189, "600 K": 253, "900 K": 292}, "gap_of_these_bands_eV": 4.89}, "structure": {"cell": {"a": 6.237, "b": 6.259, "c": 6.438, "alpha": 99.86, "beta": 98.75, "gamma": 99.48}, "sites": [["Lu", "2i", 0.3063, 0.1349, 0.6112], ["Lu", "2i", 0.3882, 0.6986, 0.8662], ["Hf", "1a", 0, 0, 0], ["Hf", "2i", 0.1509, 0.6039, 0.3291], ["O", "2i", 0.0284, 0.6771, 0.8864], ["O", "2i", 0.0822, 0.9185, 0.3075], ["O", "2i", 0.1721, 0.4267, 0.5736], ["O", "2i", 0.3157, 0.0699, 0.941], ["O", "2i", 0.4142, 0.5812, 0.1787], ["O", "2i", 0.4149, 0.8116, 0.5681]], "relaxed_in": "r²SCAN", "starting_structure": "a guess, made by putting other elements into another crystal's structure, and relaxing or resizing it with learned potentials"}, "ground_state": {"method": "r²SCAN", "program": "dft", "energy_above_hull_meV_per_atom": 0, "magnetic_order": "none"}, "notes_on_the_results": {"notes": ["The holes are so heavy that they may hop rather than move in bands, which the calculation assumes.", "The bands have a gap of 4.89 eV, against a gap of 5.04 eV without spin–orbit coupling.", "Within 0.3 eV of their top, the valence bands have maxima at Γ (one valley), at Γ (one valley, 0.06 eV lower), at Γ (one valley, 0.13 eV lower) and at a point near k = (0, 0.12, 0.05) (2 valleys, 0.23 eV lower). Here k is in the reciprocal axes of the conventional cell. Valleys with a barrier of under 15 meV between them count as one.", "The highest power factor is sought among the dopings of 10¹⁷ to 10²¹ per cm³ that give the coefficient the carriers' own sign, and leave the Fermi level within 0.5 eV of the gap. At 600 and 900 K it is still rising at one of those limits."]}, "run_times": {"this_property": ["r²SCAN+SOC single point with band energies, 2 runs (19 atoms, 48 k-points): 51 s (bands at 91 k-points) and 80 s (bands at 137 k-points) on 16 vCPUs (AMD EPYC).", "BoltzTraP2, band interpolation and Boltzmann transport (19 atoms, 29 bands, 196 irreducible k-points): 9 s on 4 vCPUs (AMD EPYC).", "BoltzTraP2, band interpolation and search for valleys (19 atoms, 29 bands, 196 irreducible k-points): 3 s on 4 vCPUs (AMD EPYC).", "Together these used 36 vCPU-minutes."]}}